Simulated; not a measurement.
{"material": "A free film of polar orthorhombic (Pca2₁) HfO2 with (100) faces, 6 layers of cations thick, in a 1×2 cell, at its crystal's own lattice, bare, doped with 1 × (2 Al for Hf and 1 O vacancy) in the cell", "series": ["A free film of HfO2, 6 layers of cations thick, with 4 in each, at its crystal's own lattice, doped with 1 × (2 Al for Hf and 1 O vacancy) in the cell. What changes is the phase and its face.", "A free film of polar orthorhombic (Pca2₁) HfO2 with (100) faces, 6 layers of cations thick, in a 1×2 cell, at its crystal's own lattice, bare, doped with 1 × (a dopant's neutral group) in the cell. What changes is the dopant.", "A free film of a compound in the phase polar orthorhombic (Pca2₁) with (100) faces, 6 layers of cations thick, in a 1×2 cell, at its crystal's own lattice, bare, doped with 1 × (2 Al for the host's cation and 1 O vacancy) in the cell. What changes is the compound."], "method": "Plane-wave PAW DFT in VASP 6.6.1, with static nuclei and a 600 eV cutoff, on a neutral periodic film of Hf22Al2O47 with 14 Å of vacuum and a dipole correction. It was cut from the crystal's r²SCAN+rVV10 structure (indexed on a cell of 5.225, 5.015 and 5.038 Å at 90.0°, 90.0° and 90.0°), with a face of 5.015 × 10.076 Å at 90.0°. Energies are on a 2×1 k-mesh that is shifted off Γ. Levels are on a 2×1 one with Γ, which can miss a band's edge, and so are HSE06's energies, as differences from r²SCAN+rVV10's. One-shot HSE06 is HSE06's energy and levels on r²SCAN+rVV10's orbitals, without self-consistency. There is no vibrational energy, substrate or electrode. The cell has 24 cation sites, 4 in each layer, so the dopants aren't dilute. At each depth the learned potential PET-MAD, with an electrostatic term of ours, searched their sites and surroundings, from the undoped film's r²SCAN+rVV10 structure. The dopants stay in the named layers of cations, or for an anion beside them, and anything that only balances their charge may lie about a layer further. The middle is only 2 layers under a face's, so it isn't the bulk. It is both central layers, which dopants may share, so the sign of the vacuum's step there can depend on which the search took. r²SCAN+rVV10 relaxed the lowest few, with every atom free and steps from PET-MAD, and the other functionals' values are single points on the lowest that keeps the phase, or failing that the lowest. For the solution energy the undoped film takes up 2 cations of corundum and gives off 2 cations of monoclinic HfO2. By our own mark, a doped film keeps its phase if the bonds of the half of its cations that lie furthest from the dopants are, as vectors, within 0.16 Å of the undoped film's on average.", "known_errors": ["r²SCAN+rVV10's segregation energies, against 4 estimated from annealed surfaces (Y in ZrO2 and Al2O3, Ca in MgO and Mg in Al2O3): 143% off on average (our mark is 50%), and 3 are too large in size; 4 of 4 have the right sign. This missed our marks. Their trends across dopants, and the solution energies, are unchecked.", "The crystals' ionisation energies in HSE06, one-shot or self-consistent, against 9 from photoemission on oxides and GaN: 7% off on average (our mark is 10%), and 3 are too large in size; the changes between them are 71% off (mark 50%), and 24 of 27 go the right way. This missed our marks.", "A search with twice the effort, from another seed, found a lower form, by over 0.05 eV a cell, in 3 of 35 of the dopants' depths that keep their phase. The largest gain was 1.05 eV a cell, or 70% of their mean solution energy.", "In PBEsol, Quantum ESPRESSO's energies for each area differ from VASP's by 1.1% on average, in 82 of our bare films.", "On average over the 348 of our bare HfO2 films that had both, one-shot HSE06 differs from self-consistent HSE06 by 0.3% in the energy for each area, +0.05 eV (+0.6%) in the ionisation energy and +0.13 eV (+2.5%) in the gap.", "Another code, our DFT code, with its own PAW files, puts the polar, antipolar and tetragonal crystals' r²SCAN+rVV10 energies over the monoclinic's within 2.1 meV per cation of VASP's, and within 3.5%.", "A dopant's own empty level may be further off. One-shot gaps are wider than self-consistent ones by 10% in TiO2, 32% in CeO2, and within 5% of them in our other compounds that had both.", "A doped film often has several nearly tied forms, and which is lowest can change the vacuum's step by 1 eV, or as much as its whole size."], "doubts": ["Some of these results are doubtful; see the notes after them."], "thickness_at_the_crystal's_density_nm": 1.57, "segregation_energy_eV_per_Al": {"about": "The film's energy with the dopants there, over that with them in its middle.", "in the top layer": {"r²SCAN+rVV10": -1.299, "r²SCAN": -1.165, "PBEsol": -1.147, "LDA": -1.337, "one-shot HSE06": -1.078, "methods_agree_on_the_sign": "yes"}, "in the second layer": {"r²SCAN+rVV10": -0.478, "r²SCAN": -0.4, "PBEsol": -0.394, "LDA": -0.483, "one-shot HSE06": -0.311, "methods_agree_on_the_sign": "yes"}}, "about_the_edges": "Against the vacuum beside each face. The film's own edges are its last filled and first empty levels, wherever in the film they lie.", "the_undoped_film's_own_edges_eV": {"r²SCAN+rVV10": {"top": {"ionisation_energy": 7.66, "electron_affinity": 3.38}, "bottom": {"ionisation_energy": 7.66, "electron_affinity": 3.38}, "gap": 4.29}, "one-shot HSE06": {"top": {"ionisation_energy": 8.44, "electron_affinity": 2.91}, "bottom": {"ionisation_energy": 8.43, "electron_affinity": 2.9}, "gap": 5.53}}, "about_the_sites": "Coordinations are Hoppe's effective ones, with their weighted bond lengths, and charges are Bader's. A vacancy's place is the undoped film's O site that is left over when the others are paired with the doped film's anions. Those often move so that two or more sites share the vacancy, and another of them, a few Å away, could then as well have been given.", "with_the_dopants": {"in the top layer": {"search": "PET-MAD relaxed 810 starts, of which 52 left the phase, and r²SCAN+rVV10 relaxed 4. Of PET-MAD's starts, 14 came from the forms that like dopants or hosts take. The others ended -0.04 (out of the phase), +0.35 and +0.37 eV from this one.", "r²SCAN+rVV10_change_in_the_bonds_far_from_them_A": 0.01, "that_change_in_each_layer_from_the_top_A": [0.68, 0.16, 0.05, 0.02, 0.01, 0.01], "solution_energy_eV_per_Al": {"r²SCAN+rVV10": -0.009, "r²SCAN": -0.029, "PBEsol": -0.037, "LDA": -0.02, "one-shot HSE06": -0.059, "methods_agree_on_the_sign": "too close to tell"}, "change_from_the_undoped_film_in_the_top's_vacuum_over_the_bottom's_eV": {"r²SCAN+rVV10": 0.45, "r²SCAN": 0.45, "PBEsol": 0.4, "LDA": 0.4}, "the_film's_own_edges_eV": {"r²SCAN+rVV10": {"top": {"ionisation_energy": 7.99, "electron_affinity": 3.83}, "bottom": {"ionisation_energy": 7.54, "electron_affinity": 3.37}, "gap": 4.17}, "one-shot HSE06": {"top": {"ionisation_energy": 8.81, "electron_affinity": 3.35}, "bottom": {"ionisation_energy": 8.36, "electron_affinity": 2.9}, "gap": 5.46}}, "r²SCAN+rVV10_sites": [{"what": "Al", "depth_under_the_top_layer_A": 0.39, "coordination": 4.7, "bond_A": 1.867, "bader_charge_e": 2.5}, {"what": "Al", "depth_under_the_top_layer_A": 0.08, "distances_to_those_before_A": [3.56], "coordination": 3.9, "bond_A": 1.772, "bader_charge_e": 2.47}, {"what": "O vacancy", "depth_under_the_top_layer_A": -1.22, "distances_to_those_before_A": [2.53, 3.2]}]}, "in the second layer": {"search": "PET-MAD relaxed 808 starts, of which 210 left the phase, and r²SCAN+rVV10 relaxed 7. Of PET-MAD's starts, 12 came from the forms that like dopants or hosts take. The others ended -0.40 (out of the phase), +0.02, +0.03, +0.21 (out of the phase), +0.23 and +0.23 eV from this one.", "r²SCAN+rVV10_change_in_the_bonds_far_from_them_A": 0.03, "that_change_in_each_layer_from_the_top_A": [0.51, 0.56, 0.12, 0.05, 0.03, 0.01], "solution_energy_eV_per_Al": {"r²SCAN+rVV10": 0.812, "r²SCAN": 0.736, "PBEsol": 0.716, "LDA": 0.834, "one-shot HSE06": 0.708, "methods_agree_on_the_sign": "yes"}, "change_from_the_undoped_film_in_the_top's_vacuum_over_the_bottom's_eV": {"r²SCAN+rVV10": -0.08, "r²SCAN": -0.08, "PBEsol": -0.08, "LDA": -0.08}, "the_film's_own_edges_eV": {"r²SCAN+rVV10": {"top": {"ionisation_energy": 7.58, "electron_affinity": 3.45}, "bottom": {"ionisation_energy": 7.65, "electron_affinity": 3.52}, "gap": 4.13}, "one-shot HSE06": {"top": {"ionisation_energy": 8.35, "electron_affinity": 3.03}, "bottom": {"ionisation_energy": 8.42, "electron_affinity": 3.1}, "gap": 5.32}}, "r²SCAN+rVV10_sites": [{"what": "Al", "depth_under_the_top_layer_A": 2.6, "coordination": 4.0, "bond_A": 1.803, "bader_charge_e": 2.5}, {"what": "Al", "depth_under_the_top_layer_A": 2.88, "distances_to_those_before_A": [4.65], "coordination": 4.0, "bond_A": 1.777, "bader_charge_e": 2.47}, {"what": "O vacancy", "depth_under_the_top_layer_A": 1.76, "distances_to_those_before_A": [3.73, 2.56]}]}, "in the middle": {"search": "PET-MAD relaxed 954 starts, of which 775 left the phase, and r²SCAN+rVV10 relaxed 4. Of PET-MAD's starts, 14 came from the forms that like dopants or hosts take. The others ended -1.02 (out of the phase), -0.16 (out of the phase) and -0.09 (out of the phase) eV from this one.", "r²SCAN+rVV10_change_in_the_bonds_far_from_them_A": 0.13, "that_change_in_each_layer_from_the_top_A": [0.33, 0.48, 0.63, 0.11, 0.05, 0.03], "solution_energy_eV_per_Al": {"r²SCAN+rVV10": 1.29, "r²SCAN": 1.136, "PBEsol": 1.11, "LDA": 1.317, "one-shot HSE06": 1.019, "methods_agree_on_the_sign": "yes"}, "change_from_the_undoped_film_in_the_top's_vacuum_over_the_bottom's_eV": {"r²SCAN+rVV10": -0.34, "r²SCAN": -0.34, "PBEsol": -0.32, "LDA": -0.31}, "the_film's_own_edges_eV": {"r²SCAN+rVV10": {"top": {"ionisation_energy": 7.34, "electron_affinity": 3.25}, "bottom": {"ionisation_energy": 7.67, "electron_affinity": 3.58}, "gap": 4.09}, "one-shot HSE06": {"top": {"ionisation_energy": 8.11, "electron_affinity": 2.78}, "bottom": {"ionisation_energy": 8.45, "electron_affinity": 3.11}, "gap": 5.34}}, "r²SCAN+rVV10_sites": [{"what": "Al", "depth_under_the_top_layer_A": 5.71, "coordination": 5.7, "bond_A": 1.925, "bader_charge_e": 2.52}, {"what": "Al", "depth_under_the_top_layer_A": 5.48, "distances_to_those_before_A": [3.08], "coordination": 4.1, "bond_A": 1.813, "bader_charge_e": 2.49}, {"what": "O vacancy", "depth_under_the_top_layer_A": 4.17, "distances_to_those_before_A": [4.38, 2.82]}]}}, "r²SCAN+rVV10_structure_with_the_dopants_in_the_top_layer": {"cell_A": [[5.015, 0.0, 0.0], [0.0, 10.076, 0.0], [0.0, 0.0, 29.3]], "fractional_positions": {"O": "0.4271 0.0302 0.7608; 0.9169 0.7899 0.7547; 0.9831 0.2937 0.7470; 0.9218 0.0389 0.6997; 0.9818 0.5436 0.6994; 0.4084 0.7599 0.6940; 0.5148 0.2527 0.6865; 0.5481 0.4824 0.6714; 0.4502 0.0047 0.6700; 0.9334 0.7856 0.6630; 0.9937 0.2813 0.6593; 0.0902 0.5401 0.6098; 0.0576 0.0378 0.6077; 0.5327 0.7439 0.5970; 0.5594 0.2444 0.5935; 0.5338 0.9928 0.5841; 0.5579 0.4954 0.5827; 0.0584 0.7862 0.5713; 0.0874 0.2961 0.5688; 0.9522 0.5428 0.5195; 0.9452 0.0440 0.5194; 0.4770 0.7445 0.5055; 0.4786 0.2427 0.5037; 0.4751 0.9935 0.4945; 0.4810 0.4935 0.4942; 0.9484 0.7942 0.4805; 0.9509 0.2921 0.4791; 0.0751 0.5423 0.4299; 0.0742 0.0421 0.4295; 0.5455 0.7432 0.4160; 0.5487 0.2432 0.4149; 0.5433 0.9924 0.4033; 0.5446 0.4925 0.4031; 0.0712 0.7894 0.3908; 0.0750 0.2905 0.3902; 0.9633 0.5331 0.3386; 0.9623 0.0330 0.3386; 0.4878 0.7415 0.3280; 0.4884 0.2413 0.3274; 0.4922 0.9899 0.3091; 0.4933 0.4897 0.3089; 0.9686 0.7755 0.3014; 0.9692 0.2751 0.3010; 0.0188 0.5048 0.2459; 0.0183 0.0044 0.2458; 0.5073 0.7375 0.2396; 0.5075 0.2374 0.2392", "Hf": "0.6505 0.9055 0.7259; 0.2188 0.1562 0.7229; 0.7404 0.1175 0.6403; 0.7596 0.6157 0.6372; 0.2618 0.8689 0.6297; 0.3098 0.3721 0.6294; 0.2795 0.6176 0.5499; 0.2731 0.1197 0.5498; 0.7428 0.8707 0.5397; 0.7549 0.3661 0.5380; 0.7496 0.6193 0.4605; 0.7449 0.1175 0.4598; 0.2762 0.8679 0.4494; 0.2813 0.3676 0.4490; 0.2739 0.6190 0.3703; 0.2738 0.1193 0.3698; 0.7498 0.8673 0.3595; 0.7505 0.3671 0.3593; 0.7549 0.6212 0.2774; 0.7541 0.1212 0.2772; 0.2702 0.8645 0.2714; 0.2712 0.3644 0.2712", "Al": "0.0907 0.7030 0.7137; 0.8107 0.3802 0.7031"}}, "notes_on_the_results": {"doubts": ["The film with the dopants in the top layer is only metastable. Another, in which the bonds far from them change by 0.37 Å, lies 0.04 eV a cell lower in r²SCAN+rVV10. No barrier towards the lower film was calculated, so this one may only rest on a shoulder on the way there.", "The film with the dopants in the second layer is only metastable. Another, in which the bonds far from them change by 0.47 Å, lies 0.40 eV a cell lower in r²SCAN+rVV10. No barrier towards the lower film was calculated, so this one may only rest on a shoulder on the way there.", "The film with the dopants in the middle is only metastable. Another, in which the bonds far from them change by 0.44 Å, lies 1.02 eV a cell lower in r²SCAN+rVV10. No barrier towards the lower film was calculated, so this one may only rest on a shoulder on the way there.", "With the dopants in the middle, the bonds of a face's layer change by 0.33 Å, though the film passes our mark, so the values that count from it include that rearrangement.", "The undoped film may have such a lower form too, whether or not its own record has found one, so this doesn't show that the dopants cause it."]}, "run_times": ["a crystal's r²SCAN+rVV10 relaxation in VASP, with steps from PET-MAD, 2 runs (10 to 12 atoms): 385 to 430 s each on 8 vCPUs (AMD EPYC).", "a search of the faces with the learned potential PET-MAD, 4 runs (36 to 72 atoms): 100 to 260 s each on 16 vCPUs (AMD EPYC, Intel Xeon).", "a film's r²SCAN+rVV10 relaxation in VASP, with steps from PET-MAD, 19 runs (36 to 72 atoms): 675 to 1,764 s each on 16 vCPUs (AMD EPYC, Intel Xeon).", "a search of the dopants' sites with the learned potential PET-MAD, 12 runs (71 atoms): 357 to 990 s each on 32 vCPUs (AMD EPYC, Intel Xeon).", "a search of the dopants' sites with the learned potential PET-MAD, 8 runs (71 atoms): 18 to 191 s each on 8 vCPUs (AMD EPYC, Intel Xeon).", "a film's single points in VASP, in r²SCAN+rVV10, r²SCAN, PBEsol and the LDA, with Bader's charges by critic2, 4 runs (71 to 72 atoms): 1,529 to 1,803 s each on 16 vCPUs (AMD EPYC).", "a film's one-shot HSE06 single point in VASP, after one in r²SCAN+rVV10, 4 runs (71 to 72 atoms): 718 to 945 s each on 16 vCPUs (AMD EPYC, Intel Xeon).", "a crystal's single points in VASP, in r²SCAN+rVV10, r²SCAN, PBEsol and the LDA, with Bader's charges by critic2, 2 runs (10 to 24 atoms): 283 to 468 s each on 8 vCPUs (AMD EPYC).", "a crystal's one-shot HSE06 single point in VASP, after one in r²SCAN+rVV10, 3 runs (10 to 24 atoms): 135 to 284 s each on 8 vCPUs (AMD EPYC).", "a crystal's r²SCAN+rVV10 relaxation in VASP, with steps from PET-MAD (12 atoms): 473 s on 16 vCPUs (AMD EPYC).", "a crystal's single points in VASP, in r²SCAN+rVV10, r²SCAN, PBEsol and the LDA, with Bader's charges by critic2 (12 atoms): 176 s on 16 vCPUs (AMD EPYC)."]}